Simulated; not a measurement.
{"formula": "FrPu2Cl6", "space_group": "C2/m", "property": "electric field gradients and quadrupole couplings", "method": {"name": "r²SCAN+U (U = 1 eV on Pu)", "program": "dft", "known_error": "In our tests on 74 crystals, none a known magnet or with a U, 83 quadrupole couplings lay typically 10% from the measured ones, but small ones can be far off, and in four salts with nearly degenerate d orbitals Fe's Mössbauer splittings were mostly 1.6 to 3 times too large."}, "notes": ["The gradients are for atoms at rest. Vzz is the tensor's principal value of largest size. A coupling is the size of eQVzz/h, for the isotope's tabulated quadrupole moment Q (Stone, IAEA, INDC(NDS)-0833, 2021). A site's number counts its element's sites in the structure's order.", "Spin–orbit coupling is left out, which can move the gradients at and beside Pu. In our tests it moved some heavy elements' by next to nothing, and Bi's in Bi₂Se₃ by over half.", "We haven't compared a gradient at Fr with measurement, so the known error doesn't cover it.", "The gradients are those of the magnetic state, whose order, uneven filling of the orbitals or slight distortion can give a site a gradient or an asymmetry that the structure's symmetry forbids. Where it makes a site's atoms differ, the largest is given. An NQR line leaves out the hyperfine field of that order, which would split it.", "The remaining notes are on the crystal's structure and ground state.", "Nearly all the compounds of Fr from which the hull is built are copies of like elements' compounds, so a missing competing phase is likelier than usual.", "r²SCAN+U can choose the wrong magnetic order, or give one to a crystal that really has none."], "caution": "Some of these results are doubtful; see the notes after them.", "values": {"sites": {"Fr": {"Vzz_1e21_V_per_m2": -4.09, "asymmetry": 0.96}, "Pu": {"Vzz_1e21_V_per_m2": null}, "Cl1": {"Vzz_1e21_V_per_m2": -2.47, "asymmetry": 0.44, "Vzz_axis": "at 87° to its shortest bond (to Pu)", "isotope": "35Cl", "quadrupole_coupling_size_MHz": 4.88, "highest_NQR_line_MHz": 2.52}, "Cl2": {"Vzz_1e21_V_per_m2": -2.78, "asymmetry": 0.43, "Vzz_axis": "at 87° to its shortest bond (to Pu)", "isotope": "35Cl", "quadrupole_coupling_size_MHz": 5.5, "highest_NQR_line_MHz": 2.83}}}, "structure": {"cell": {"a": 7.578, "b": 12.464, "c": 7.673, "beta": 90.59}, "sites": [["Fr", "2a", 0, 0, 0], ["Pu", "4h", 0, 0.3316, 0.5], ["Cl", "4i", 0.3652, 0, 0.2988], ["Cl", "8j", 0.2027, 0.191, 0.7107]], "relaxed_in": "r²SCAN+U (U = 1 eV on Pu)", "starting_structure": "a guess, made by putting other elements into another crystal's structure, with its cell estimated from like compounds, by learned potentials and a fit to DFT's volumes"}, "ground_state": {"method": "r²SCAN+U", "program": "dft", "energy_above_hull_meV_per_atom": 12, "magnetic_order": "ferromagnetic", "kind_of_order_is_decided_in_this_method": false}, "notes_on_the_results": {"notes": ["In 10²¹ V/m², Vzz comes out as +12.3 (asymmetry 0.82) at Pu. That isn't given as a value, since the f shell may be partly filled, and this calculation can't be relied on for which of its orbitals are filled.", "By Löwdin's projections, Cl1's p orbital along the axis of Vzz holds 1.85 electrons, and the two across it 1.80 each on average; Cl2's p orbital along the axis of Vzz holds 1.86 electrons, and the two across it 1.81 each on average. These counts move charge from anions to cations, so they compare only between sites with like neighbours, and to about 0.03 electron. In our tests an imbalance of under 0.2 electron followed the gradient poorly.", "Where the asymmetry is near 1, Vzz's sign and axis say little.", "The remaining notes are on the crystal's structure and ground state.", "The crystal's relaxation began in space group P-31m with 9 atoms in the primitive cell, and didn't keep that symmetry.", "The ground state's moments on plutonium are the spins alone, without the orbital moments that spin–orbit coupling brings. The real moments on plutonium, and their order, may be quite different, or they may vanish.", "The magnetic order is undecided, since the lowest states are too close to rank with confidence.", "The electrons with a U may settle in several states, and this is the lowest that a search found in this cell. An order of f orbitals can distort a crystal far more here than it really does."]}, "run_times": {"this_property": ["r²SCAN+U single point with electric field gradients (9 atoms, 120 k-points, spin-polarised): 48 s on 16 vCPUs (Intel Xeon).", "r²SCAN+U single point (9 atoms, 120 k-points, spin-polarised): 90 s on 16 vCPUs (Intel Xeon).", "Together these used 37 vCPU-minutes."]}}